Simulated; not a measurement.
{"formula": "Na4CdU3N8", "space_group": "R-3m", "property": "point defect", "of": {"defect": "O on N's site", "site": ["N", "18h", 0.1482, 0.8518, 0.1037]}, "method": {"name": "r²SCAN supercell at one k-point, searched from several starting structures in PBEsol, relaxed in VASP, given its energies by single points in our DFT code, corrected for its size, and set against HSE06's band edges", "program": "VASP 6.6.1 for the supercells' structures, with our DFT code for their energies, our DFT code for the band edges and the permittivity, and pydefect 0.10.1 for the correction", "known_error": "Twenty donors' levels were 0.15 eV from measured ones on average, but the seven deeper than 0.1 eV were 0.4 off and the worst 1.4; formation energies were 0.5 eV off for Schottky and Frenkel pairs, nearly all in halides, and a like calculation of neutral oxygen vacancies was 0.8 eV off. All those tests but the oxygen vacancies' had VASP's energies for the supercells, and not our DFT code's. The cells weren't relaxed again in our DFT code, which would usually change the energies only slightly. A capture's relaxation and emission peak are more sensitive to that."}, "notes": ["Charges from +1 to −1 were calculated, in a supercell of 64 atoms whose images lie 9.7 Å apart. There, at one mean-value k-point, away from Γ, VASP relaxed eleven defect structures with PBEsol, and then, with r²SCAN, the best at each charge that the defect held. A relaxation stops, often at its first step in the second functional, once it is predicted to gain under 4 meV more in the first or 8 meV in the second, and that gain is counted. One that runs out of steps may have up to 50 meV left. The size correction (after Kumagai and Oba) uses a static permittivity of 9 to 30 by axis. Of two sites it is on the one that is lowest at a charge of +1, by 0.38 eV in PBEsol. Its other charges were started only there, and on another site its levels may differ.", "Only the nearest neighbours are listed, so longer bonds may be left out.", "The remaining notes are on the crystal's structure and ground state.", "One of its competing phases is an azide, and r²SCAN makes azides too stable beside N₂. So an azide can seem stable though the real one would release energy by giving off N₂.", "In our tests against measurement, r²SCAN bound U₂N₃ too strongly, by 0.12 to 0.15 eV per atom, though it had UN's formation energy right.", "With spin–orbit coupling a gap in r²SCAN is usually too narrow, so it needn't be nearer the real one than the gap without."], "caution": "Some of these results are doubtful; see the notes after them.", "values": {"host_band_gap_eV": 2.27, "stable_charges": [1, 0], "further_charges_may_be_stable": true, "transition_levels": [{"charges": "+1/0", "above_valence_band_eV": 1.26, "below_conduction_band_eV": 1.02}], "formation_energy_with_fermi_level_at_valence_band_top_eV": {"+1": -0.82, "0": 0.44}, "formation_energy_with_fermi_level_in_mid_gap_eV": 0.32, "growth_for_these_energies": {"chemical_potentials_from_elements_at_0_K_eV": {"O": -3.92, "N": -0.07}, "in_equilibrium_with": ["the phases into which the crystal would decompose, in its place", "solid NaCd₂ (structure by analogy)", "solid Na₂Cd₁₁ from the Materials Project", "solid NaN₃ from the Materials Project", "solid NaUN₂ from Alexandria", "solid Na₅UO₅ from Alexandria"]}, "unpaired_electrons": {"+1": 0, "0": 1}, "capture_of_a_carrier": {"charge_before": 0, "captures": "hole", "zero_phonon_line_eV": 1.26, "relaxation_energy_eV": null, "mean_phonon_energy_meV": null, "huang_rhys_factor": null, "classical_barrier_to_nonradiative_capture_eV": null, "emission_peak_if_radiative_eV": null, "emission_width_at_300_K_eV": null}}, "structure": {"cell": {"a": 6.901, "c": 16.82}, "sites": [["Na", "3a", 0, 0, 0], ["Na", "9e", 0.5, 0, 0], ["Cd", "3b", 0, 0, 0.5], ["U", "9d", 0.5, 0, 0.5], ["N", "6c", 0, 0, 0.23], ["N", "18h", 0.1482, 0.8518, 0.1037]], "relaxed_in": "r²SCAN", "starting_structure": "a calculated one from the Alexandria database"}, "ground_state": {"method": "r²SCAN", "program": "our DFT code", "energy_above_hull_meV_per_atom": 27, "magnetic_order": "none"}, "notes_on_the_results": {"notes": ["Those differ slightly, which adds to the error of any difference between the runs, and can by itself fail a check.", "Aligned by the mean electrostatic potential, HSE06's valence-band top lies 0.42 eV below r²SCAN's, and its conduction-band bottom 0.75 eV above r²SCAN's, whose gap is 1.10 eV with the supercell's settings. These values leave out spin–orbit coupling, which narrows the ground state's gap by 0.21 eV. Unless it is said below, a deep level stays put while those edges move, so its depth changes by that edge's shift.", "The formation energies and levels are from single points in our DFT code with r²SCAN, at the same k-point, on the structures that VASP relaxed: the perfect cell's and the defect's at charges of +1 and 0. The elements' energies are our DFT code's too, as the chemical potentials are. The structures, the spins, the orbitals that decide which states count and the relaxation that follows a capture are VASP's. So are r²SCAN's own gap and band edges above.", "At a charge of +1, it has 2 U at 2.24 Å, 3 Na at 2.38 to 2.69 Å and 1 Cd at 2.63 Å, where N had 2 U at 2.17 Å, 1 Cd at 2.45 Å and 3 Na at 2.49 to 2.74 Å. At a charge of 0, with one unpaired electron and 83% of the atoms' spin on one U, it has 2 U at 2.23 to 2.28 Å, 3 Na at 2.39 to 2.67 Å and 1 Cd at 2.62 Å, where N had 2 U at 2.17 Å, 1 Cd at 2.45 Å and 3 Na at 2.49 to 2.74 Å.", "By these energies the crystal can't form from N₂ at 1000 K and 1 bar (−1.03 eV for N), so, of the growths that its competing phases allow, the one that needs the least of that gas is taken, whether or not it is the best. These energies put the crystal 27 meV per atom above its competing phases of other formulas, which is within the functional's error, so it is taken as level with them, which narrows the chemical potentials' range or fixes them.", "At a charge of 0 the defect can capture a hole from the valence-band top, which frees 1.26 eV. The energy that the atoms then give to phonons is too sensitive to the small forces that were left on the initial structure, so it isn't given, and nor is what follows from it. Any error in HSE06's gap passes into these energies.", "Much of the conduction-band bottom lies on U, whose 5f levels r²SCAN misplaces, so the defect's levels are less sure than usual. At a charge of −1 the extra electrons spread widely from each of the search's usual starting structures that settled in PBEsol, whose conduction band lies too low. A DX centre isn't ruled out.", "With the Fermi level less than 0.82 eV above the valence-band top its energy is below zero, so it would form until it had pushed the Fermi level back.", "The remaining notes are on the crystal's structure and ground state.", "At its size, the gap in r²SCAN is typically 20 to 40% too narrow, by our tests, and can be under half the real one."]}, "run_times": {"this_property": ["Our DFT code, r²SCAN single point (16 atoms, 50 k-points): 9 s on 4 vCPUs (Intel Xeon).", "Our DFT code, HSE06 single point (16 atoms, 4×4×4 k-mesh): 36 s on 16 vCPUs (Intel Xeon).", "Our DFT code, r²SCAN single point with band energies (16 atoms, 108 k-points, bands at 4 k-points): 18 s on 4 vCPUs (Intel Xeon).", "Our DFT code, r²SCAN DFPT Γ-point phonons, permittivity and Born charges with their ground state (16 atoms, 98 k-points, 256-point k-mesh for the field's response in a reduced basis): 19 min on 16 vCPUs (Intel Xeon).", "pydefect, finite-size charge corrections, 12 runs: 2 to 3 s each on 4 vCPUs, summing to 26 s.", "Our DFT code, r²SCAN single point, 3 runs (64 atoms, 1 k-point): from 1.7 min to 3.6 min (charged cell) on 4 vCPUs (Intel Xeon), summing to 7.8 min.", "Its runs, timed or not, include those on the perfect crystal, and any on an element, but not those behind its hull of competing phases."]}}